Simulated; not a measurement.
{"formula": "CaRu4P3", "space_group": "P4/mmm", "property": "Mössbauer parameters", "of": {"nucleus": "99Ru"}, "method": {"name": "r²SCAN", "program": "dft", "known_error": "In our tests its isomer shifts missed 11 measured ones by 0.06 mm/s on average, of a range of 1.9."}, "notes": ["The parameters are for atoms at rest. Velocities are for the γ ray of 89.4 keV. The coupling is eQVzz, for the excited level's tabulated quadrupole moment Q of +231 mb (Stone, IAEA, INDC(NDS)-0833, 2021).", "The isomer shift is against Ru metal, from the density at the nucleus by a straight line that is fitted to the measured shifts of 11 sites. Four of those are complex ions, which we calculated in salts of our own choice. We haven't compared this nucleus's calculated couplings with measured ones."], "values": {"sites": {"Ru": {"isomer_shift_mm_per_s": -0.47, "quadrupole_coupling_mm_per_s": 0.2, "Vzz_1e21_V_per_m2": 2.6, "asymmetry": 0.45, "Vzz_axis": "along c"}}}, "structure": {"cell": {"a": 3.981, "c": 7.761}, "sites": [["Ca", "1a", 0, 0, 0], ["Ru", "4i", 0, 0.5, 0.3213], ["P", "1b", 0, 0, 0.5], ["P", "2h", 0.5, 0.5, 0.1771]], "relaxed_in": "r²SCAN", "starting_structure": "a calculated one from the Alexandria database"}, "ground_state": {"method": "r²SCAN", "program": "dft", "energy_above_hull_meV_per_atom": 67, "magnetic_order": "none"}, "notes_on_the_results": {"notes": ["By Löwdin's projections, Ru's d orbitals hold 7.52 electrons, and dxy + dx²−y² − (dxz + dyz)/2 − dz² is −0.11, with z along the axis of Vzz. These counts move charge from anions to cations, so they compare only between sites with like neighbours, and to about 0.03 electron. A positive imbalance makes Vzz more positive, but uneven p orbitals, which aren't counted, often outweigh it."]}, "run_times": {"this_property": ["r²SCAN single point with electric field gradients (8 atoms, 3,150 k-points): 12 s on 16 vCPUs (AMD EPYC).", "r²SCAN single point with electric field gradients (8 atoms, 1,536 k-points): 24 s on 4 vCPUs (AMD EPYC).", "r²SCAN single point (8 atoms, 810 k-points): 18 s on 4 vCPUs (AMD EPYC).", "Together these used 6.0 vCPU-minutes."]}}